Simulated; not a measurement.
{"formula": "YNi5As2", "space_group": "Immm", "property": "magnetic moments under pressure", "method": {"name": "r²SCAN, from cells of slightly less and more volume with the shape and atoms relaxed, at 0 K", "program": "dft", "known_error": "In our tests of r²SCAN on three strongly magnetic metals, the net moment's fall with pressure was within 12% of the measured one in two of them, but three times too small in YFe₂, and in 29 crystals whose d ln m/d ln V was 1 or more, another meta-GGA found no magnetic order in half, and typically differed by a factor of two in the rest."}, "caution": "The crystal's structure or ground state is in some doubt; see the notes after the results.", "values": {"log_moment_slope_with_log_volume": 3.84, "hydrostatic_bulk_modulus_GPa": 154}, "structure": {"cell": {"a": 3.741, "b": 6.574, "c": 9.02}, "sites": [["Y", "2a", 0, 0, 0], ["Ni", "2d", 0.5, 0, 0.5], ["Ni", "8l", 0, 0.1859, 0.3583], ["As", "4j", 0.5, 0, 0.2494]], "relaxed_in": "r²SCAN", "starting_structure": "a calculated one from the Alexandria database"}, "ground_state": {"method": "r²SCAN", "program": "dft", "energy_above_hull_meV_per_atom": 66, "magnetic_order": "ferromagnetic"}, "notes_on_the_results": {"notes": ["With 2% less and more volume (steps of 0.02 in ln V), and the shape and atoms relaxed, in the same magnetic order, the pressure changes by +3.23 and −2.94 GPa, which is a bulk modulus of 154 GPa. Each 1% of volume changes a by 0.40%, b by 0.28% and c by 0.31%.", "The integral of the spin density's size, which is 0.24 μB per atom, changes by −7.80% when squeezed and by +7.55% when stretched, so d ln m/d ln V is 3.84. The net moment changes by −0.111 and +0.106 μB per formula unit.", "The remaining notes are on the crystal's structure and ground state.", "DFT often gives a metal weak moments that the real one lacks, so this one's may not be real."]}, "run_times": {"this_property": ["r²SCAN relaxation in a fixed cell, 6 runs (8 atoms, 864 k-points, spin-polarised): from 21 s (2 steps) to 56 s (4 steps) on 16 vCPUs (Intel Xeon), summing to 4.3 min."]}}